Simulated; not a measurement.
{"material": "amorphous Tm₀.₉La₀.₁O₁.₅ on Ga₂AsSb", "family": "amorphous insulators on silicon, germanium and other cubic channels", "design": {"channel": "Ga2AsSb", "host": "Tm", "guest": "La", "share": 0.1, "nitrogen": 0}, "what": "one periodic stack of amorphous Tm₀.₉La₀.₁O₁.₅ and Ga₂AsSb(001), with two interfaces", "formula": "Ga48La5Tm49As20O93Sb20", "method": "A stack is periodic, with two abrupt interfaces on Ga₂AsSb(001), and has no native oxide, interlayer, hydrogen or fixed charge. Both of the channel's faces end in Ga. The insulator has just enough extra anions to take the electrons of the faces' cut bonds. The channel is an unstrained, ordered cell of eight atoms, and not a random alloy. The insulator was melted and quenched between the faces by the learned potential PET-MAD, with every mass set to 25 u, under restraints that keep the channel whole, its back bonds free of anions, the anions apart and the film unpolarised. Then r²SCAN relaxed it for up to about eight steps at one k-point, with the channel's inner planes held, and lined up the two sides by the potentials at their atoms. The insulator's edges are medians over 6 cells of the glass alone, which PET-MAD quenched and r²SCAN relaxed. They are from PBE0 with 1/ε∞ of exact exchange, in one snapshot of PET-MAD's zero-point and 300 K vibrations. The channel's edges are HSE06's at r²SCAN's lattice, with the valence edge raised as spin–orbit coupling raises r²SCAN's. The code is our DFT code, but for the channel's lattice and spin–orbit shift and the glass's ε∞, which are VASP's.", "check_against_measurements": {"summary": "This method failed its check, against internal photoemission from one group on 12 channels and photoemission from seven groups on silicon. Between channels, a change in the insulator's conduction edge over the channel's valence edge was 0.68 eV off (root mean square), where 0.5 was allowed and predicting no change gives 0.70. A change of insulator was 0.69 eV off for electrons, against 0.64, and 0.87 for holes, against 0.92. Without silica, both were about twice as far off as predicting no change. Against internal photoemission, the conduction edges of insulators other than silica lay 0.5 eV too low on silicon, on average, and 0.5 eV too high on germanium. Barriers for holes were 0.7 eV too high on average, and Al₂O₃'s and HfO₂'s on silicon 0.9 to 2.3 eV too high. Nine of the alloy channels weren't compared, SiGe among them. The channel's gap, which the barrier for electrons subtracts, is unchecked, as are the density, the permittivity and the bonds.", "properties": {}}, "known_limit": "Where our DFT code holds a lanthanide's 4f shell in the core, it uses pslibrary's PAW files with an added f projector. That projector was set by agreement with VASP, so a repeat in VASP isn't wholly independent.", "caveats": ["The potential feels no long-range field, and it sets where the ions near the interface end up, and so the interface's dipole. Melting eight pairs again in r²SCAN moved their mean barriers by up to 0.7 eV, and the standard errors leave that out.", "A stack has a gap if r²SCAN gives it over 0.3 eV at its one k-point. The others are averaged in, and the mean is unsound if they are the majority.", "The learned potential treated Tm as Lu. DFT has Tm with its 4f shell in the core, so the edges leave out any 4f levels.", "By our own rule, a cell is partly crystallised if its cations' strongest Bragg peak is over half a perfect crystal's. Glassy ones have 0.15 to 0.4 of it, and some lie between.", "The hybrid's gaps of these glasses can miss those of real films by about 2 eV either way. Silica's is 9.9 eV against a measured 8.9 (Afanas'ev and Stesmans, 2000)."], "this_stack": {"electron_barrier_ev": 2.491, "hole_barrier_ev": 2.729, "r2scan_gap_at_one_k_point_ev": 1.265}, "mean_of_all_stacks": {"electron_barrier_ev": 2.437, "hole_barrier_ev": 2.782, "percent_with_a_gap": 100.0}, "partly_crystallised": false, "strongest_bragg_peak_of_the_cations": 0.219, "mean_atom_of_the_channel_faces": {"bonds_to_insulator_anions": 2.0, "bonds_to_insulator_cations": 0.062, "bonds_along_the_face": 0.0, "share_with_under_four_bonds": 0.062}, "largest_force_left_ev_angstrom": 0.205, "quench_ps": 14.1, "structure_from_learned_potential": {"lattice_angstrom": [[11.814, 0.0, 0.0], [0.0, 11.814, 0.0], [0.0, 0.0, 31.604]], "sites_fractional": [["Ga", 0.9534, 0.9826, 0.4865], ["Ga", 0.2529, 0.284, 0.4647], ["Ga", 0.9904, 0.4848, 0.4611], ["Ga", 0.2671, 0.7815, 0.4676], ["Ga", 0.4767, 0.983, 0.4655], ["Ga", 0.7685, 0.283, 0.4736], ["Ga", 0.4725, 0.4747, 0.4665], ["Ga", 0.7578, 0.787, 0.4701], ["As", 0.122, 0.3784, 0.415], ["Sb", 0.3618, 0.1269, 0.4204], ["As", 0.1146, 0.8815, 0.4271], ["Sb", 0.3662, 0.6244, 0.4201], ["As", 0.6262, 0.3777, 0.4243], ["Sb", 0.8784, 0.1288, 0.4279], ["As", 0.6202, 0.8782, 0.4215], ["Sb", 0.8746, 0.6406, 0.4216], ["Ga", 0.0086, 0.244, 0.3736], ["Ga", 0.2317, 0.9972, 0.375], ["Ga", 0.0165, 0.7542, 0.3749], ["Ga", 0.2389, 0.5032, 0.3711], ["Ga", 0.5092, 0.2485, 0.3758], ["Ga", 0.7423, 0.0036, 0.3762], ["Ga", 0.5089, 0.7475, 0.3746], ["Ga", 0.7409, 0.5055, 0.3756], ["As", 0.125, 0.125, 0.3271], ["Sb", 0.375, 0.375, 0.3271], ["As", 0.125, 0.625, 0.3271], ["Sb", 0.375, 0.875, 0.3271], ["As", 0.625, 0.125, 0.3271], ["Sb", 0.875, 0.375, 0.3271], ["As", 0.625, 0.625, 0.3271], ["Sb", 0.875, 0.875, 0.3271], ["Ga", 0.0087, 0.0, 0.2803], ["Ga", 0.2413, 0.25, 0.2803], ["Ga", 0.0087, 0.5, 0.2803], ["Ga", 0.2413, 0.75, 0.2803], ["Ga", 0.5087, 0.0, 0.2803], ["Ga", 0.7413, 0.25, 0.2803], ["Ga", 0.5087, 0.5, 0.2803], ["Ga", 0.7413, 0.75, 0.2803], ["As", 0.125, 0.375, 0.2336], ["Sb", 0.375, 0.125, 0.2336], ["As", 0.125, 0.875, 0.2336], ["Sb", 0.375, 0.625, 0.2336], ["As", 0.625, 0.375, 0.2336], ["Sb", 0.875, 0.125, 0.2336], ["As", 0.625, 0.875, 0.2336], ["Sb", 0.875, 0.625, 0.2336], ["Ga", 0.0087, 0.25, 0.1869], ["Ga", 0.2413, 0.0, 0.1869], ["Ga", 0.0087, 0.75, 0.1869], ["Ga", 0.2413, 0.5, 0.1869], ["Ga", 0.5087, 0.25, 0.1869], ["Ga", 0.7413, 0.0, 0.1869], ["Ga", 0.5087, 0.75, 0.1869], ["Ga", 0.7413, 0.5, 0.1869], ["As", 0.125, 0.125, 0.1402], ["Sb", 0.375, 0.375, 0.1402], ["As", 0.125, 0.625, 0.1402], ["Sb", 0.375, 0.875, 0.1402], ["As", 0.625, 0.125, 0.1402], ["Sb", 0.875, 0.375, 0.1402], ["As", 0.625, 0.625, 0.1402], ["Sb", 0.875, 0.875, 0.1402], ["Ga", 0.0119, 0.0014, 0.0906], ["Ga", 0.2389, 0.246, 0.0961], ["Ga", 0.0131, 0.4968, 0.0914], ["Ga", 0.2397, 0.7494, 0.0922], ["Ga", 0.5184, 0.9989, 0.0936], ["Ga", 0.7396, 0.2468, 0.0928], ["Ga", 0.5111, 0.502, 0.0921], ["Ga", 0.7454, 0.7425, 0.0938], ["As", 0.1191, 0.3523, 0.0482], ["Sb", 0.3841, 0.1344, 0.0511], ["As", 0.1339, 0.8769, 0.042], ["Sb", 0.3769, 0.6281, 0.0445], ["As", 0.6235, 0.3691, 0.0446], ["Sb", 0.8729, 0.1271, 0.0425], ["As", 0.6402, 0.8721, 0.0483], ["Sb", 0.8733, 0.6182, 0.0415], ["Ga", 0.9782, 0.2566, 0.9872], ["Ga", 0.3017, 0.9843, 0.0016], ["Ga", 0.983, 0.777, 0.9977], ["Ga", 0.2543, 0.4645, 0.0092], ["Ga", 0.47, 0.283, 0.9974], ["Ga", 0.7785, 0.9679, 0.997], ["Ga", 0.4962, 0.7879, 0.0024], ["Ga", 0.7568, 0.4563, 0.9944], ["Tm", 0.5051, 0.2488, 0.5396], ["O", 0.5121, 0.7904, 0.8551], ["O", 0.2697, 0.9269, 0.5625], ["Tm", 0.4878, 0.9477, 0.7324], ["O", 0.7996, 0.9997, 0.5898], ["Tm", 0.7964, 0.5153, 0.7849], ["O", 0.08, 0.5, 0.508], ["O", 0.3957, 0.16, 0.7714], ["O", 0.2241, 0.7231, 0.5212], ["O", 0.1374, 0.1519, 0.5939], ["Tm", 0.3067, 0.3075, 0.8189], ["O", 0.6649, 0.5147, 0.9535], ["Tm", 0.798, 0.296, 0.7004], ["Tm", 0.2831, 0.7672, 0.7727], ["Tm", 0.2918, 0.2316, 0.7127], ["O", 0.3285, 0.5985, 0.912], ["Tm", 0.5574, 0.2969, 0.7575], ["O", 0.9822, 0.973, 0.6574], ["Tm", 0.7695, 0.811, 0.5718], ["O", 0.9131, 0.9048, 0.974], ["Tm", 0.6623, 0.8238, 0.8135], ["O", 0.7378, 0.7651, 0.8821], ["O", 0.2261, 0.2691, 0.8883], ["O", 0.7272, 0.4485, 0.8412], ["O", 0.8499, 0.1884, 0.643], ["O", 0.9543, 0.6038, 0.6556], ["O", 0.2348, 0.0713, 0.9599], ["O", 0.6862, 0.6244, 0.5933], ["O", 0.0456, 0.9855, 0.534], ["O", 0.8562, 0.1645, 0.7465], ["O", 0.2575, 0.4736, 0.8405], ["O", 0.3831, 0.9285, 0.7957], ["O", 0.865, 0.5158, 0.9001], ["O", 0.9446, 0.7773, 0.5775], ["Tm", 0.4807, 0.5567, 0.9476], ["La", 0.021, 0.2717, 0.7662], ["O", 0.6478, 0.412, 0.5534], ["O", 0.0268, 0.734, 0.8478], ["O", 0.1826, 0.5644, 0.6792], ["O", 0.637, 0.2081, 0.8092], ["O", 0.2532, 0.0444, 0.8593], ["O", 0.1504, 0.1937, 0.8104], ["O", 0.5306, 0.5137, 0.8848], ["O", 0.8832, 0.444, 0.5839], ["O", 0.4254, 0.3793, 0.5892], ["O", 0.4702, 0.4033, 0.8052], ["Tm", 0.0296, 0.6064, 0.7184], ["O", 0.7743, 0.8199, 0.6428], ["O", 0.4112, 0.853, 0.6251], ["O", 0.4306, 0.3676, 0.7123], ["Tm", 0.2382, 0.0456, 0.7893], ["La", 0.2627, 0.5292, 0.5369], ["O", 0.6784, 0.6147, 0.6878], ["Tm", 0.9858, 0.5405, 0.9463], ["O", 0.7119, 0.2656, 0.8956], ["Tm", 0.9072, 0.8388, 0.8802], ["O", 0.0108, 0.7878, 0.7147], ["Tm", 0.6785, 0.0419, 0.5415], ["Tm", 0.5786, 0.3471, 0.8566], ["O", 0.6906, 0.9839, 0.9502], ["Tm", 0.9675, 0.0845, 0.6002], ["O", 0.3749, 0.3624, 0.4914], ["Tm", 0.2123, 0.0854, 0.5403], ["Tm", 0.4072, 0.814, 0.5566], ["O", 0.4482, 0.2192, 0.8607], ["O", 0.2242, 0.3593, 0.7577], ["O", 0.6685, 0.0088, 0.8591], ["Tm", 0.4593, 0.0334, 0.6167], ["Tm", 0.7862, 0.5471, 0.643], ["Tm", 0.5235, 0.5332, 0.5768], ["Tm", 0.3452, 0.1416, 0.911], ["Tm", 0.3055, 0.5089, 0.7282], ["O", 0.6349, 0.2093, 0.702], ["O", 0.1419, 0.7975, 0.6299], ["O", 0.1523, 0.4956, 0.9673], ["O", 0.9575, 0.4106, 0.7059], ["La", 0.7662, 0.0223, 0.6673], ["O", 0.3759, 0.6474, 0.5883], ["Tm", 0.6276, 0.1203, 0.9147], ["Tm", 0.5112, 0.0719, 0.8244], ["O", 0.1667, 0.6215, 0.7647], ["O", 0.3926, 0.8638, 0.4877], ["O", 0.3657, 0.1547, 0.5665], ["Tm", 0.3014, 0.7212, 0.6527], ["Tm", 0.7712, 0.2835, 0.5871], ["O", 0.8475, 0.8916, 0.814], ["O", 0.4259, 0.6177, 0.6866], ["Tm", 0.9847, 0.8046, 0.7844], ["O", 0.3831, 0.1672, 0.6549], ["O", 0.5829, 0.8929, 0.5677], ["Tm", 0.0266, 0.3465, 0.5432], ["O", 0.9377, 0.6285, 0.7761], ["Tm", 0.3424, 0.8865, 0.8686], ["O", 0.1545, 0.4124, 0.587], ["Tm", 0.7063, 0.5829, 0.8905], ["Tm", 0.5952, 0.8612, 0.9097], ["Tm", 0.0747, 0.444, 0.6486], ["O", 0.7025, 0.2173, 0.5203], ["O", 0.0147, 0.7235, 0.942], ["O", 0.9554, 0.4202, 0.8124], ["O", 0.2951, 0.8452, 0.7086], ["Tm", 0.7793, 0.5255, 0.5376], ["O", 0.8115, 0.9164, 0.5028], ["Tm", 0.0766, 0.5558, 0.822], ["Tm", 0.2339, 0.4395, 0.9095], ["O", 0.6202, 0.9843, 0.7765], ["La", 0.5334, 0.3127, 0.6533], ["O", 0.1924, 0.3192, 0.6673], ["O", 0.8703, 0.4015, 0.4923], ["O", 0.1614, 0.2463, 0.5095], ["O", 0.6968, 0.4129, 0.7443], ["La", 0.5846, 0.7672, 0.6549], ["O", 0.0104, 0.9839, 0.8872], ["O", 0.8931, 0.3873, 0.9739], ["O", 0.7417, 0.6952, 0.5161], ["O", 0.5557, 0.7903, 0.7314], ["O", 0.5486, 0.7249, 0.9516], ["O", 0.3769, 0.4036, 0.9739], ["O", 0.5248, 0.0783, 0.5074], ["Tm", 0.7813, 0.0917, 0.8061], ["O", 0.4701, 0.0046, 0.894], ["O", 0.4725, 0.5603, 0.5155], ["O", 0.3994, 0.6209, 0.7741], ["O", 0.9165, 0.2135, 0.5578], ["O", 0.568, 0.9754, 0.6703], ["Tm", 0.1171, 0.8249, 0.5632], ["O", 0.9184, 0.1921, 0.8383], ["O", 0.1387, 0.8969, 0.7744], ["O", 0.0888, 0.5306, 0.8904], ["Tm", 0.0868, 0.9762, 0.9461], ["O", 0.2724, 0.7309, 0.8417], ["O", 0.0221, 0.1823, 0.9394], ["Tm", 0.8566, 0.3496, 0.8701], ["Tm", 0.1304, 0.9312, 0.7007], ["O", 0.4112, 0.8976, 0.9786], ["Tm", 0.5616, 0.6126, 0.7392], ["O", 0.4942, 0.2026, 0.9493], ["O", 0.1784, 0.0935, 0.7258], ["Tm", 0.0774, 0.1505, 0.8714], ["Tm", 0.2689, 0.2698, 0.6091], ["O", 0.677, 0.651, 0.7928], ["O", 0.2128, 0.8638, 0.9183], ["Tm", 0.4008, 0.5892, 0.8418], ["Tm", 0.1697, 0.7037, 0.8991], ["O", 0.5976, 0.1625, 0.5931], ["Tm", 0.9586, 0.7882, 0.6456], ["O", 0.7185, 0.381, 0.6451]]}, "structure_after_r2scan": {"lattice_angstrom": [[11.814, 0.0, 0.0], [0.0, 11.814, 0.0], [0.0, 0.0, 31.604]], "sites_fractional": [["Ga", 0.9684, 0.9616, 0.4833], ["Ga", 0.2585, 0.2808, 0.4654], ["Ga", 0.9873, 0.4809, 0.4614], ["Ga", 0.268, 0.7756, 0.4661], ["Ga", 0.4782, 0.9777, 0.4638], ["Ga", 0.7711, 0.275, 0.4717], ["Ga", 0.4791, 0.4817, 0.4723], ["Ga", 0.7619, 0.7761, 0.4691], ["As", 0.1234, 0.3761, 0.416], ["Sb", 0.3634, 0.125, 0.4202], ["As", 0.1156, 0.8756, 0.4258], ["Sb", 0.3715, 0.6209, 0.4208], ["As", 0.6261, 0.3783, 0.4262], ["Sb", 0.8837, 0.1213, 0.4285], ["As", 0.6229, 0.8735, 0.4214], ["Sb", 0.8769, 0.6359, 0.4205], ["Ga", 0.0086, 0.2422, 0.3742], ["Ga", 0.2316, 0.9983, 0.3747], ["Ga", 0.0151, 0.7516, 0.3736], ["Ga", 0.2391, 0.5022, 0.372], ["Ga", 0.5095, 0.2496, 0.3763], ["Ga", 0.7433, 0.003, 0.3766], ["Ga", 0.5099, 0.7466, 0.3744], ["Ga", 0.7393, 0.5032, 0.3758], ["As", 0.125, 0.125, 0.3271], ["Sb", 0.375, 0.375, 0.3271], ["As", 0.125, 0.625, 0.3271], ["Sb", 0.375, 0.875, 0.3271], ["As", 0.625, 0.125, 0.3271], ["Sb", 0.875, 0.375, 0.3271], ["As", 0.625, 0.625, 0.3271], ["Sb", 0.875, 0.875, 0.3271], ["Ga", 0.0087, 0.0, 0.2803], ["Ga", 0.2413, 0.25, 0.2803], ["Ga", 0.0087, 0.5, 0.2803], ["Ga", 0.2413, 0.75, 0.2803], ["Ga", 0.5087, 0.0, 0.2803], ["Ga", 0.7413, 0.25, 0.2803], ["Ga", 0.5087, 0.5, 0.2803], ["Ga", 0.7413, 0.75, 0.2803], ["As", 0.125, 0.375, 0.2336], ["Sb", 0.375, 0.125, 0.2336], ["As", 0.125, 0.875, 0.2336], ["Sb", 0.375, 0.625, 0.2336], ["As", 0.625, 0.375, 0.2336], ["Sb", 0.875, 0.125, 0.2336], ["As", 0.625, 0.875, 0.2336], ["Sb", 0.875, 0.625, 0.2336], ["Ga", 0.0087, 0.25, 0.1869], ["Ga", 0.2413, 0.0, 0.1869], ["Ga", 0.0087, 0.75, 0.1869], ["Ga", 0.2413, 0.5, 0.1869], ["Ga", 0.5087, 0.25, 0.1869], ["Ga", 0.7413, 0.0, 0.1869], ["Ga", 0.5087, 0.75, 0.1869], ["Ga", 0.7413, 0.5, 0.1869], ["As", 0.125, 0.125, 0.1402], ["Sb", 0.375, 0.375, 0.1402], ["As", 0.125, 0.625, 0.1402], ["Sb", 0.375, 0.875, 0.1402], ["As", 0.625, 0.125, 0.1402], ["Sb", 0.875, 0.375, 0.1402], ["As", 0.625, 0.625, 0.1402], ["Sb", 0.875, 0.875, 0.1402], ["Ga", 0.0103, 0.003, 0.0901], ["Ga", 0.2361, 0.2496, 0.0966], ["Ga", 0.0134, 0.4951, 0.0913], ["Ga", 0.2428, 0.7455, 0.0931], ["Ga", 0.5171, 0.999, 0.0927], ["Ga", 0.7424, 0.2455, 0.0906], ["Ga", 0.5106, 0.5015, 0.0913], ["Ga", 0.7405, 0.7464, 0.0935], ["As", 0.1178, 0.3524, 0.0471], ["Sb", 0.3785, 0.1363, 0.0522], ["As", 0.1282, 0.8685, 0.0457], ["Sb", 0.3768, 0.627, 0.0429], ["As", 0.6193, 0.3665, 0.0437], ["Sb", 0.8775, 0.126, 0.0378], ["As", 0.6323, 0.8696, 0.0462], ["Sb", 0.8654, 0.6132, 0.0444], ["Ga", 0.9714, 0.2686, 0.9816], ["Ga", 0.2772, 0.9897, 0.0075], ["Ga", 0.9808, 0.7582, 0.0009], ["Ga", 0.2581, 0.4614, 0.0083], ["Ga", 0.4681, 0.2731, 0.9965], ["Ga", 0.7842, 0.9526, 0.9983], ["Ga", 0.4816, 0.7918, 0.9973], ["Ga", 0.749, 0.4656, 0.9949], ["Tm", 0.5116, 0.2412, 0.5381], ["O", 0.5434, 0.7749, 0.8487], ["O", 0.2992, 0.9136, 0.5666], ["Tm", 0.4964, 0.9139, 0.7315], ["O", 0.8064, 0.9844, 0.5857], ["Tm", 0.8104, 0.472, 0.7811], ["O", 0.0765, 0.4941, 0.5082], ["O", 0.4041, 0.1215, 0.7707], ["O", 0.2346, 0.715, 0.5199], ["O", 0.1484, 0.1173, 0.5909], ["Tm", 0.3134, 0.2566, 0.8217], ["O", 0.6702, 0.5195, 0.9497], ["Tm", 0.8024, 0.2702, 0.6995], ["Tm", 0.2993, 0.7259, 0.7691], ["Tm", 0.2979, 0.1886, 0.7103], ["O", 0.3344, 0.5547, 0.9053], ["Tm", 0.5585, 0.2567, 0.7559], ["O", 0.9901, 0.9479, 0.6562], ["Tm", 0.7871, 0.8021, 0.5687], ["O", 0.9152, 0.8838, 0.9772], ["Tm", 0.67, 0.7843, 0.8012], ["O", 0.7614, 0.7347, 0.8818], ["O", 0.2431, 0.2272, 0.8895], ["O", 0.7419, 0.4091, 0.8377], ["O", 0.8565, 0.1674, 0.6421], ["O", 0.9699, 0.576, 0.6517], ["O", 0.2109, 0.047, 0.9572], ["O", 0.6851, 0.601, 0.5953], ["O", 0.0637, 0.9621, 0.5301], ["O", 0.8618, 0.1426, 0.7465], ["O", 0.256, 0.4248, 0.8391], ["O", 0.3943, 0.8851, 0.7917], ["O", 0.8737, 0.4929, 0.8964], ["O", 0.9618, 0.7678, 0.5764], ["Tm", 0.486, 0.5434, 0.9424], ["La", 0.0313, 0.23, 0.768], ["O", 0.6292, 0.3935, 0.5554], ["O", 0.0414, 0.7102, 0.846], ["O", 0.1959, 0.5325, 0.679], ["O", 0.6433, 0.1776, 0.8083], ["O", 0.2956, 0.0076, 0.8557], ["O", 0.1551, 0.1467, 0.8143], ["O", 0.541, 0.4862, 0.8804], ["O", 0.8723, 0.4253, 0.5802], ["O", 0.4212, 0.3555, 0.5915], ["O", 0.4684, 0.3619, 0.8056], ["Tm", 0.0349, 0.5746, 0.7171], ["O", 0.7865, 0.8018, 0.6385], ["O", 0.4335, 0.8022, 0.6193], ["O", 0.4335, 0.3274, 0.7104], ["Tm", 0.2491, 0.0034, 0.7889], ["La", 0.2589, 0.5092, 0.5363], ["O", 0.715, 0.5959, 0.6915], ["Tm", 0.9897, 0.5287, 0.9435], ["O", 0.7206, 0.2462, 0.8989], ["Tm", 0.9174, 0.8194, 0.8744], ["O", 0.019, 0.7564, 0.7127], ["Tm", 0.6825, 0.0295, 0.5371], ["Tm", 0.5928, 0.3151, 0.8549], ["O", 0.7004, 0.963, 0.9505], ["Tm", 0.9758, 0.0637, 0.5997], ["O", 0.3803, 0.3634, 0.4927], ["Tm", 0.2271, 0.0655, 0.5355], ["Tm", 0.4185, 0.7766, 0.551], ["O", 0.469, 0.1805, 0.8651], ["O", 0.2291, 0.311, 0.7583], ["O", 0.6864, 0.9918, 0.8607], ["Tm", 0.4541, 0.9924, 0.6082], ["Tm", 0.7979, 0.518, 0.6412], ["Tm", 0.5119, 0.5134, 0.5882], ["Tm", 0.3571, 0.0942, 0.9135], ["Tm", 0.3029, 0.457, 0.7288], ["O", 0.6433, 0.1738, 0.7008], ["O", 0.1571, 0.7815, 0.6334], ["O", 0.1569, 0.4851, 0.9655], ["O", 0.9537, 0.3909, 0.7068], ["La", 0.765, 0.0015, 0.6633], ["O", 0.3485, 0.6137, 0.5872], ["Tm", 0.6323, 0.1007, 0.9164], ["Tm", 0.5229, 0.0365, 0.826], ["O", 0.1749, 0.5804, 0.7634], ["O", 0.3888, 0.8635, 0.4865], ["O", 0.3743, 0.1381, 0.5627], ["Tm", 0.3151, 0.6835, 0.6506], ["Tm", 0.7741, 0.2624, 0.5861], ["O", 0.8597, 0.8657, 0.8098], ["O", 0.4688, 0.583, 0.6708], ["Tm", 0.9975, 0.7722, 0.7817], ["O", 0.3826, 0.1299, 0.6511], ["O", 0.5815, 0.8865, 0.5605], ["Tm", 0.0216, 0.3351, 0.5402], ["O", 0.9464, 0.5969, 0.7759], ["Tm", 0.3732, 0.8438, 0.8644], ["O", 0.1501, 0.3862, 0.5861], ["Tm", 0.7171, 0.5561, 0.8812], ["Tm", 0.6253, 0.8398, 0.9055], ["Tm", 0.0829, 0.4162, 0.6479], ["O", 0.7101, 0.2109, 0.5193], ["O", 0.0366, 0.714, 0.9445], ["O", 0.9677, 0.3831, 0.8108], ["O", 0.3176, 0.8083, 0.7059], ["Tm", 0.7574, 0.5099, 0.5372], ["O", 0.8244, 0.9013, 0.5005], ["Tm", 0.0823, 0.519, 0.8204], ["Tm", 0.2315, 0.4008, 0.9102], ["O", 0.6307, 0.9573, 0.7748], ["La", 0.5372, 0.2675, 0.6503], ["O", 0.1983, 0.2899, 0.6677], ["O", 0.8698, 0.3938, 0.491], ["O", 0.1696, 0.2368, 0.51], ["O", 0.6878, 0.3865, 0.7416], ["La", 0.6028, 0.7388, 0.6562], ["O", 0.0244, 0.9598, 0.8924], ["O", 0.8887, 0.4016, 0.9801], ["O", 0.7444, 0.6841, 0.5153], ["O", 0.5736, 0.7548, 0.737], ["O", 0.5254, 0.7248, 0.9465], ["O", 0.38, 0.3946, 0.9731], ["O", 0.5347, 0.0795, 0.5013], ["Tm", 0.7887, 0.0625, 0.8057], ["O", 0.4894, 0.9678, 0.8964], ["O", 0.4795, 0.566, 0.5224], ["O", 0.4093, 0.5731, 0.7659], ["O", 0.9248, 0.1967, 0.5584], ["O", 0.5701, 0.9434, 0.6677], ["Tm", 0.1375, 0.8133, 0.5657], ["O", 0.9262, 0.158, 0.8389], ["O", 0.1557, 0.8536, 0.7708], ["O", 0.0952, 0.5047, 0.8885], ["Tm", 0.1109, 0.9019, 0.9448], ["O", 0.2943, 0.6887, 0.8373], ["O", 0.0064, 0.2563, 0.9243], ["Tm", 0.8733, 0.3173, 0.8731], ["Tm", 0.1456, 0.8932, 0.6971], ["O", 0.3907, 0.9078, 0.9843], ["Tm", 0.5819, 0.5642, 0.7353], ["O", 0.4951, 0.1785, 0.9524], ["O", 0.1854, 0.0543, 0.7256], ["Tm", 0.0813, 0.1277, 0.8768], ["Tm", 0.2716, 0.2425, 0.6073], ["O", 0.6878, 0.6039, 0.7931], ["O", 0.2446, 0.8225, 0.9135], ["Tm", 0.4037, 0.5299, 0.8355], ["Tm", 0.1876, 0.6669, 0.8934], ["O", 0.6048, 0.1415, 0.5902], ["Tm", 0.9669, 0.7638, 0.6445], ["O", 0.7185, 0.3562, 0.6449]]}, "definitions": "The barrier for holes is the channel's valence edge less the insulator's, and that for electrons is the insulator's conduction edge less the channel's. By our own rule, the glass's valence edge passes over one filled level for every 20 anions, which in oxides usually puts it 0.2 to 0.7 eV under the highest, and with nitrogen can put it further. Its conduction edge passes over up to as many empty levels that are spread over fewer than ten atoms.", "run_times": ["r²SCAN and HSE06 on the channel's crystal in our DFT code (8 atoms): 91 s on 16 vCPUs (AMD EPYC).", "melt, quench and vibrations of the glass with PET-MAD, 6 runs (100 atoms): 745 to 1,384 s each on 4 vCPUs (AMD EPYC, Intel Xeon).", "r²SCAN relaxation of the glass in our DFT code, 6 runs (100 atoms): 175 to 673 s each on 16 vCPUs (AMD EPYC, Intel Xeon).", "levels of the glass in our DFT code, once with HSE06 and twice with dielectric-dependent PBE0, 6 runs (100 atoms): 272 to 358 s each on 16 vCPUs (AMD EPYC, Intel Xeon).", "melt and quench of the insulator on the channel with PET-MAD, 10 runs (235 atoms): 714 to 1,458 s each on 16 vCPUs (AMD EPYC, Intel Xeon).", "r²SCAN relaxation of the stack in our DFT code, 10 runs (235 atoms): 340 to 862 s each on 16 vCPUs (AMD EPYC, Intel Xeon)."]}